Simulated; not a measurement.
{"formula": "Co4Rh3", "space_group": "I4/mmm", "property": "electric field gradients and quadrupole couplings", "method": {"name": "r²SCAN", "program": "dft", "known_error": "In our tests on 74 crystals, none a known magnet or with a U, 83 quadrupole couplings lay typically 10% from the measured ones, but small ones can be far off, and in four salts with nearly degenerate d orbitals Fe's Mössbauer splittings were mostly 1.6 to 3 times too large."}, "notes": ["The gradients are for atoms at rest. Vzz is the tensor's principal value of largest size. A coupling is the size of eQVzz/h, for the isotope's tabulated quadrupole moment Q (Stone, IAEA, INDC(NDS)-0833, 2021). A site's number counts its element's sites in the structure's order.", "The gradients are those of the magnetic state, whose order, uneven filling of the orbitals or slight distortion can give a site a gradient or an asymmetry that the structure's symmetry forbids. Where it makes a site's atoms differ, the largest is given. An NQR line leaves out the hyperfine field of that order, which would split it.", "The remaining notes are on the crystal's structure and ground state.", "r²SCAN puts the magnetic metals Cr, Fe and Co too low in energy beside many of their compounds, so one that has been made can seem unstable, most of all where that element is among its competing phases.", "r²SCAN can give a metal moments that are too large, or that the real one lacks, and can choose the wrong order."], "caution": "Some of these results are doubtful; see the notes after them.", "structure": {"cell": {"a": 2.632, "c": 24.945}, "sites": [["Co", "4e", 0, 0, 0.1378], ["Co", "4e", 0, 0, 0.4273], ["Rh", "2a", 0, 0, 0], ["Rh", "4e", 0, 0, 0.2905]], "relaxed_in": "r²SCAN", "starting_structure": "a calculated one from the Alexandria database"}, "values": {"sites": {"Co1": {"Vzz_1e21_V_per_m2": 0.8, "asymmetry": 0.0, "Vzz_axis": "along c", "isotope": "59Co", "quadrupole_coupling_size_MHz": 8.12, "highest_NQR_line_MHz": 1.74}, "Co2": {"Vzz_1e21_V_per_m2": 0.63, "asymmetry": 0.0, "Vzz_axis": "along c", "isotope": "59Co", "quadrupole_coupling_size_MHz": 6.43, "highest_NQR_line_MHz": 1.38}, "Rh1": {"Vzz_1e21_V_per_m2": 1.63, "asymmetry": 0.0}, "Rh2": {"Vzz_1e21_V_per_m2": -0.34, "asymmetry": 0.0}}}, "ground_state": {"method": "r²SCAN", "program": "dft", "energy_above_hull_meV_per_atom": 66, "magnetic_order": "ferromagnetic"}, "notes_on_the_results": {"notes": ["By Löwdin's projections, Co1's d orbitals hold 7.67 electrons, and dxy + dx²−y² − (dxz + dyz)/2 − dz² is +0.04, with z along the axis of Vzz; Co2's d orbitals hold 7.68 electrons, and dxy + dx²−y² − (dxz + dyz)/2 − dz² is +0.03, with z along the axis of Vzz. These counts move charge from anions to cations, so they compare only between sites with like neighbours, and to about 0.03 electron. A positive imbalance makes Vzz more positive, but uneven p orbitals, which aren't counted, often outweigh it.", "At Rh1 and Rh2, a coarser mesh of k-points may change the gradient by up to a quarter, or by 0.04 × 10²¹ V/m² where it is small.", "The remaining notes are on the crystal's structure and ground state.", "The ground state leaves out spin–orbit coupling, which is strong on Rh, and can change or remove the moments, and with them the order and any gap."]}, "run_times": {"this_property": ["r²SCAN single point with electric field gradients, 2 runs (7 atoms, spin-polarised): 53 s (2,187 k-points) and 71 s (4,608 k-points) on 16 vCPUs.", "r²SCAN single point (7 atoms, 1,024 k-points, spin-polarised): 4.3 min on 4 vCPUs (Intel Xeon).", "Together these used 50 vCPU-minutes."]}}